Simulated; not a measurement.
{"formula": "V2O3", "space_group": "P1", "property": "a calculation that gave no result", "of": {"calculation": "magnetocrystalline anisotropy", "settings": {"functional": "r2SCAN", "self-consistent": false}}, "method": {"name": "magnetocrystalline anisotropy, for the crystal as relaxed in r²SCAN+U (U = 1 eV on V)", "program": "dft"}, "notes": ["The remaining notes are on the crystal's structure and ground state.", "In our tests on oxides, the gap in r²SCAN with a U missed measured ones by 0.5 eV on average, and was about as often too wide as too narrow.", "r²SCAN+U can choose the wrong magnetic order, or give one to a crystal that really has none.", "With a U, an order of the d orbitals can distort a crystal far more than it really does."], "caution": "The crystal's structure or ground state is in some doubt; see the notes after the results.", "structure": {"cell": {"a": 2.984, "b": 5.089, "c": 7.014, "alpha": 94.64, "beta": 102.21, "gamma": 90.37}, "sites": [["V", "1a", 0, 0, 0], ["V", "1a", 0.153, 0.4278, 0.324], ["V", "1a", 0.4472, 0.4882, 0.914], ["V", "1a", 0.7965, 0.9592, 0.5875], ["O", "1a", 0.0299, 0.6508, 0.0884], ["O", "1a", 0.2155, 0.1115, 0.4521], ["O", "1a", 0.4048, 0.8348, 0.8028], ["O", "1a", 0.5562, 0.2244, 0.1262], ["O", "1a", 0.7125, 0.6168, 0.4533], ["O", "1a", 0.8945, 0.2654, 0.8008]], "relaxed_in": "r²SCAN+U (U = 1 eV on V)", "starting_structure": "a calculated one from the Open Quantum Materials Database"}, "ground_state": {"method": "r²SCAN+U", "program": "dft", "energy_above_hull_meV_per_atom": 60, "magnetic_order": "antiferromagnetic", "kind_of_order_is_decided_in_this_method": false}, "notes_on_the_results": {"notes": ["The anisotropy is not settled, since the spins' response to spin–orbit coupling comes out unstable. An unstable response may be the method's fault, or the calculated collinear order may be no minimum.", "The remaining notes are on the crystal's structure and ground state.", "The crystal's structure is within 0.1 Å of space group Cm.", "The crystal's relaxation began in space group Cm with 10 atoms in the primitive cell, and didn't keep that symmetry.", "The crystal lies 60 meV per atom above another structure of this formula, a measured one (COD 1532125) in space group C2/c.", "The magnetic order is undecided, since the lowest states are too close to rank with confidence.", "In rougher runs, whose k-points may differ, another magnetic order lies level with the one that is given, and has a gap in r²SCAN+U that is about 0.4 eV narrower.", "Against the structure on which the magnetic orders were first compared, the lowest one's relaxation strains the crystal by up to 1.6% and shifts atoms by up to 0.06 Å."]}, "run_times": {"this_calculation": ["r²SCAN single point with force-theorem magnetic anisotropy, stopped by an error, 3 runs (20 atoms, 48 k-points, spin-polarised): 71 s to 2.4 min each on 16 vCPUs (AMD EPYC), summing to 5.0 min."]}}